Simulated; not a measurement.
{"formula": "MgAg", "space_group": "Pm-3m", "property": "electron–phonon coupling and superconductivity", "method": {"name": "Harmonic phonons and their coupling to the electrons by linear response in r²SCAN, without spin–orbit coupling, and then the isotropic Eliashberg equations, with an assumed μ* of 0.13, the conventional value (arXiv:cond-mat/9604124), which we take at the phonons' root mean square energy", "program": "dft", "known_error": "In our tests on 39 superconductors it gave 0.3 to 5.5 times the measured transition temperature, and typically 1.3 times, on 20 its λ was typically 1.5 times the value inferred from experiment, and a few metals that hardly superconduct, or don't, got transitions of up to 12 K."}, "notes": ["The mesh of phonons stands for a supercell 14 Å wide. The electrons' smearing of 0.4 eV, with which the phonons were calculated, can hide a weak charge-density wave. For the sums over the Fermi surface, the phonons and their coupling were interpolated onto a much denser mesh.", "With an eighth of the points on the mesh for the Fermi surface, λ comes out within 1%. The full mesh's density of states is within 3% of the converged one. The phonons' own mesh wasn't refined. At q = (0.5, 0, 0) and q = (0.5, 0.5, 0) in the reciprocal axes of the cell that is given, where a distortion would double the primitive cell, the phonons are merely interpolated, so an instability there could be missed.", "A transition temperature of zero means that none was found down to 0.1 K."], "structure": {"cell": {"a": 3.304}, "sites": [["Mg", "1a", 0, 0, 0], ["Ag", "1b", 0.5, 0.5, 0.5]], "relaxed_in": "r²SCAN", "starting_structure": "a measured one from the Crystallography Open Database"}, "values": {"electron_phonon_coupling_lambda": 0.24, "lambda_by_the_element_that_moves": {"Mg": 0.08, "Ag": 0.15}, "three_lowest_branches_share_of_lambda_percent": 67, "most_strongly_coupled_share_of_the_zone_that_gives_half_of_lambda_percent": 40, "superconducting_temperature_K": 0.0, "superconducting_temperature_at_other_mu_star_K": {"0.10": 0, "0.16": 0}, "superconducting_temperature_anisotropic_K": 0.0, "sommerfeld_coefficient_with_phonon_enhancement_mJ_per_K2_per_mol_of_formula_units": 1.6, "states_of_both_spins_at_fermi_level_per_eV_per_atom": 0.27, "plasma_energy_eV": 8.6, "root_mean_square_fermi_speed_1e6_m_per_s": 1.38, "coupling_weighted_logarithmic_mean_phonon_energy_meV": 13, "coupling_weighted_root_mean_square_phonon_energy_meV": 18, "lambda_times_mean_square_phonon_energy_meV2": 77, "phonon_energy_below_which_half_of_lambda_lies_meV": 10, "highest_phonon_energy_meV": 32}, "ground_state": {"method": "r²SCAN", "program": "dft", "energy_above_hull_meV_per_atom": 0, "magnetic_order": "none"}, "run_times": {"this_property": ["r²SCAN single point (2 atoms, 256 k-points): 3 s on 4 vCPUs (Intel Xeon Platinum 8175M).", "r²SCAN relaxation, 2 runs (2 atoms, 2 steps): 5 s (2,916 k-points) and 8 s (5,488 k-points) on 4 vCPUs (Intel Xeon).", "r²SCAN DFPT electron–phonon coupling with its ground state, Boltzmann resistivity and Eliashberg equations (2 atoms, 1,458 k-points, 54-point q-mesh, 35,152-point fine k- and q-mesh): 3.0 min on 16 vCPUs (AMD EPYC).", "Together these used 50 vCPU-minutes."]}}